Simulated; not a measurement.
{"formula": "Cs2Ce2VSe6", "space_group": "C2/m", "property": "effective masses", "method": {"name": "r²SCAN+rVV10 without spin–orbit coupling or phonons, as the bare bands' conductivity masses, averaged over each edge's carriers at 300 K", "program": "The DFT code and BoltzTraP2 26.3.1"}, "notes": ["A carrier's mass is the harmonic mean over directions.", "The distance to the next band is the least at one k-point, among the states within 0.1 eV of the edge.", "A density-of-states mass is that of one band with both spins which would hold as many carriers.", "The moments are held in their order, which a real crystal may have lost at 300 K. Another order, even of nearly the same energy, can halve or double a heavy mass.", "Values are capped at 50 mₑ. A heavier mass is only rough, and the interpolation's noise can make it far too light.", "Coordinates of k are in the reciprocal axes of the conventional cell.", "The remaining notes are on the crystal's structure and ground state.", "r²SCAN leaves the 4f electron of trivalent Ce at the Fermi level, which can make an insulator a metal. A partly filled 4f shell has several states in r²SCAN, and a calculation can end in one that is up to 0.1 eV per atom above the lowest.", "Beside the open 4f shell of trivalent Ce, Eu or Yb, the gap in r²SCAN+rVV10 usually opens at the 4f levels, and was 4 to 8 times too narrow in our tests on five oxides.", "r²SCAN+rVV10 can choose the wrong magnetic order, or give one to a crystal that really has none."], "caution": "Some of these results are doubtful; see the notes after them.", "structure": {"cell": {"a": 7.065, "b": 12.08, "c": 8.844, "beta": 105.96}, "sites": [["Cs", "4g", 0, 0.1708, 0], ["Ce", "4h", 0, 0.3326, 0.5], ["V", "2c", 0, 0, 0.5], ["Se", "4i", 0.2496, 0, 0.3202], ["Se", "8j", 0.2209, 0.1554, 0.6821]], "relaxed_in": "r²SCAN+rVV10", "starting_structure": "a calculated one from the Alexandria database"}, "values": {"electron_mass_mₑ": "over 50", "electron_masses_by_direction_mₑ": {"along b": 43, "along a": "over 50", "normal to the ab plane": "over 50"}, "electron_density_of_states_mass_mₑ": 21, "effective_density_of_conduction_states_at_300_K_per_cm3": 2.4e+21, "conduction_bottom_at": "zone-boundary point k = (0, 0, 0.5)", "distance_to_the_next_conduction_band_of_its_spin_eV": 0.0, "distance_to_the_conduction_bottom_of_the_other_spin_eV": 0.34, "hole_mass_mₑ": 26, "hole_masses_by_direction_mₑ": {"at 13° from [10−1]": 17, "along [101]": 31, "along b": 38}, "hole_density_of_states_mass_mₑ": 13, "effective_density_of_valence_states_at_300_K_per_cm3": 1.2e+21, "valence_top_at": "near k = (0.48, 0, −0.66)", "distance_to_the_next_valence_band_of_its_spin_eV": 0.0, "distance_to_the_valence_top_of_the_other_spin_eV": 0.83}, "ground_state": {"method": "r²SCAN+rVV10", "program": "dft", "energy_above_hull_meV_per_atom": 89, "magnetic_order": "ferromagnetic", "kind_of_order_is_decided_in_this_method": false}, "notes_on_the_results": {"notes": ["Electrons, whose edge lies at the zone-boundary point k = (0, 0, 0.5): 42.6 mₑ along b, 61 along a and 1000 normal to the ab plane, with a harmonic mean of 73. Their density-of-states mass, that of one band with both spins which would hold as many carriers as all their valleys do, is 21.2 mₑ. At the edge's own wavevector, the next band of its spin lies 0.04 eV higher. Among the states within 0.1 eV of the edge, that vertical distance falls to zero. The other spin's edge lies about 0.34 eV higher.", "HSE06 puts the conduction bottom near k = (0.48, 0, −0.66), so the electrons' masses may differ from these.", "HSE06 puts the valence top near k = (0.67, 0, −0.33), so the holes' masses may differ from these.", "The real crystal may be a metal, without these band edges.", "The conduction band may be cerium's 4f, which r²SCAN misplaces.", "A check of the slopes at some points suggests that the interpolation makes the electrons about 8% too heavy.", "The remaining notes are on the crystal's structure and ground state.", "The magnetic order is undecided, since the lowest states are too close to rank with confidence."], "on_the_method": {"known_error": "We have no test on magnets or on bands as narrow as its electrons' and holes', whose masses depend strongly on the functional, and whose real carriers often hop as small polarons."}}, "run_times": {"this_property": ["r²SCAN+rVV10 single point with band energies, 5 runs (11 atoms, 108 k-points, spin-polarised): from 18 s (bands at 1 k-point) to 1.8 min (bands at 320 k-points) on 16 vCPUs, summing to 4.7 min.", "BoltzTraP2, band interpolation and Boltzmann transport (11 atoms, 22 bands, 157 irreducible k-points): 6 s on 4 vCPUs (AMD EPYC).", "Together these used 76 vCPU-minutes."]}}